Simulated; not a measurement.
{"material": "amorphous Y₀.₆Ge₀.₄O₁.₇ on GaN", "family": "amorphous insulators on GaN and silicon carbide", "design": {"channel": "GaN", "host": "Y", "guest": "Ge", "share": 0.4, "nitrogen": 0}, "what": "one cell of amorphous Y₀.₆Ge₀.₄O₁.₇", "formula": "Y24Ge16O68", "method": "Quenched from the melt with the learned potential PET-MAD, which also gave the vibrations, and relaxed with its cell in r²SCAN (our DFT code). The gap with vibrations is from one snapshot, so its difference from the gap at rest is noisy. A gap is at Γ. It passes over one filled level for every 20 anions, and up to as many empty ones that are spread over fewer than ten atoms. The optical permittivity is from r²SCAN in VASP.", "check_against_measurements": {"summary": "Barriers for holes were compared with 18 photoemission values from three groups, mostly of simple oxides on GaN. A change of insulator within one group's values was 0.63 eV off, against 1.03 eV for predicting no change, but among the metal oxides alone it was hardly better than predicting no change. Barriers for electrons failed the same check (1.6 eV off, no better than no change), and oxynitrides, the interface's own dipole and the other properties are unchecked.", "properties": {"barrier for holes": {"bar": "missed, with an error in a change of 0.63 eV, where 0.5 was allowed and predicting no change gives 1.03", "least_change_taken_as_resolved": "0.65 eV"}}, "failed": {"barrier for electrons": "an error in a change of 1.63 eV, against a bar of 0.50 and 1.60 for predicting no change"}}, "known_limit": "Against 12 measured cases on GaN and SiC, ten of this method's conduction edges were within about 0.8 eV, as often high as low. MgO's was about 3 eV too low, and that of an oxide of Al and Ti 1.5 eV too high. So a change in the barrier for electrons between insulators was no better than predicting none.", "caveats": ["By our own rule, a cell is partly crystallised if its cations' strongest Bragg peak is over half a perfect crystal's. Glassy ones have 0.15 to 0.4 of it, and some lie between.", "The hybrid's gaps of these glasses can miss those of real films by about 2 eV either way. Silica's is 9.9 eV against a measured 8.9 (Afanas'ev and Stesmans, 2000), and MgO's barriers on GaN are 2.3 eV for holes and 0.1 for electrons, against a measured 1.2 and 2.8 (Supardan and colleagues, 2019)."], "quench_ps": 14.1, "partly_crystallised": false, "density_g_cm3": 4.618, "optical_permittivity_zz": 3.273, "gap_ev": {"r2scan": 3.365, "hse06": 4.415, "dielectric_dependent_pbe0": 5.676, "dielectric_dependent_pbe0_with_vibrations": 5.393}, "cations": {"Ge": {"anions_around": 4.25, "median_bond_angstrom": 1.77}, "Y": {"anions_around": 6.458, "median_bond_angstrom": 2.299}}, "largest_force_left_ev_angstrom": 0.047, "structure_from_learned_potential": {"lattice_angstrom": [[11.646, 0.0, 0.0], [0.0, 11.646, 0.0], [0.0, 0.0, 11.646]], "sites_fractional": [["Y", 0.7175, 0.2071, 0.4376], ["Ge", 0.8289, 0.9692, 0.2945], ["Y", 0.0988, 0.0204, 0.1109], ["O", 0.082, 0.8354, 0.1493], ["Ge", 0.8831, 0.1989, 0.6905], ["O", 0.9687, 0.9739, 0.3445], ["Ge", 0.8069, 0.6643, 0.4969], ["Y", 0.0013, 0.4643, 0.7849], ["O", 0.1892, 0.8657, 0.4372], ["O", 0.2728, 0.1235, 0.0412], ["O", 0.5397, 0.4894, 0.3958], ["Y", 0.7988, 0.9259, 0.5864], ["O", 0.6045, 0.7186, 0.8385], ["O", 0.1622, 0.929, 0.9458], ["O", 0.1761, 0.2811, 0.4523], ["O", 0.0416, 0.3828, 0.2752], ["Y", 0.7975, 0.7269, 0.8346], ["O", 0.2378, 0.5972, 0.0484], ["Ge", 0.2054, 0.2268, 0.9463], ["Y", 0.8757, 0.4535, 0.3208], ["Ge", 0.597, 0.6141, 0.3192], ["Ge", 0.639, 0.1624, 0.1798], ["O", 0.9968, 0.1676, 0.1644], ["O", 0.2154, 0.3728, 0.9779], ["Y", 0.196, 0.225, 0.6362], ["O", 0.3611, 0.5399, 0.8418], ["O", 0.9285, 0.7554, 0.5037], ["Ge", 0.4881, 0.4816, 0.5434], ["Y", 0.0286, 0.2122, 0.3375], ["O", 0.3684, 0.9639, 0.3262], ["O", 0.1533, 0.398, 0.6983], ["O", 0.5978, 0.5508, 0.185], ["O", 0.0942, 0.6325, 0.7879], ["O", 0.6383, 0.9473, 0.7067], ["O", 0.876, 0.2868, 0.4131], ["Y", 0.4888, 0.3849, 0.2158], ["O", 0.6782, 0.3307, 0.5821], ["Y", 0.3253, 0.7052, 0.4273], ["O", 0.3956, 0.2511, 0.3384], ["Y", 0.6745, 0.0517, 0.8929], ["Y", 0.5795, 0.5778, 0.9947], ["O", 0.8127, 0.1149, 0.5872], ["O", 0.7156, 0.15, 0.0476], ["O", 0.2201, 0.7114, 0.5929], ["O", 0.7391, 0.6453, 0.3602], ["Y", 0.382, 0.1167, 0.2054], ["Y", 0.2919, 0.8997, 0.6183], ["O", 0.9208, 0.3942, 0.9339], ["O", 0.9027, 0.8693, 0.733], ["O", 0.4773, 0.7289, 0.0257], ["O", 0.3344, 0.4493, 0.4936], ["Y", 0.1131, 0.734, 0.9939], ["O", 0.5733, 0.0748, 0.5092], ["O", 0.7729, 0.1064, 0.2702], ["O", 0.1409, 0.9166, 0.7198], ["O", 0.7699, 0.5932, 0.9786], ["O", 0.5595, 0.0408, 0.2309], ["O", 0.028, 0.1542, 0.6855], ["O", 0.9325, 0.7798, 0.9584], ["O", 0.6695, 0.4063, 0.791], ["O", 0.8307, 0.5162, 0.5198], ["Ge", 0.8562, 0.8822, 0.0385], ["O", 0.6195, 0.5432, 0.6141], ["O", 0.5832, 0.1696, 0.7488], ["Ge", 0.315, 0.4931, 0.9755], ["Y", 0.0432, 0.7754, 0.3232], ["Y", 0.2614, 0.5506, 0.6875], ["O", 0.4526, 0.8456, 0.5339], ["O", 0.8788, 0.3501, 0.6829], ["O", 0.4447, 0.4519, 0.0396], ["O", 0.2471, 0.0674, 0.5258], ["O", 0.8404, 0.1376, 0.8245], ["O", 0.01, 0.5753, 0.0522], ["Ge", 0.8797, 0.5034, 0.0343], ["Y", 0.5435, 0.7329, 0.656], ["Y", 0.8947, 0.2274, 0.03], ["Y", 0.5438, 0.921, 0.3799], ["O", 0.3999, 0.037, 0.6992], ["O", 0.502, 0.9628, 0.9356], ["O", 0.7377, 0.9156, 0.404], ["O", 0.2651, 0.179, 0.8161], ["O", 0.4582, 0.3639, 0.646], ["O", 0.7213, 0.7471, 0.5925], ["O", 0.9725, 0.6082, 0.2965], ["O", 0.2959, 0.4316, 0.258], ["O", 0.3956, 0.818, 0.7917], ["Ge", 0.2901, 0.3505, 0.3851], ["Ge", 0.5881, 0.3149, 0.7057], ["Ge", 0.5394, 0.0498, 0.6518], ["Y", 0.1303, 0.5271, 0.2071], ["O", 0.8287, 0.4082, 0.1381], ["O", 0.5065, 0.224, 0.116], ["O", 0.1989, 0.6657, 0.3121], ["O", 0.7332, 0.8834, 0.9501], ["O", 0.8191, 0.8638, 0.1832], ["O", 0.8417, 0.5692, 0.7349], ["Ge", 0.7563, 0.4625, 0.655], ["Ge", 0.4973, 0.8122, 0.9065], ["O", 0.9284, 0.0099, 0.0087], ["O", 0.0654, 0.1748, 0.9395], ["Ge", 0.2372, 0.0015, 0.3918], ["Y", 0.0172, 0.0091, 0.8287], ["Y", 0.0523, 0.7626, 0.6603], ["Y", 0.3217, 0.0035, 0.877], ["O", 0.5066, 0.7292, 0.3409], ["O", 0.4203, 0.6127, 0.584], ["O", 0.6458, 0.2828, 0.2772], ["O", 0.1865, 0.0862, 0.2787]]}, "structure_after_r2scan": {"lattice_angstrom": [[11.775, -0.014, 0.106], [-0.014, 11.415, -0.113], [0.106, -0.113, 11.729]], "sites_fractional": [["Y", 0.7187, 0.2023, 0.4341], ["Ge", 0.8294, 0.9718, 0.2919], ["Y", 0.1011, 0.0198, 0.1107], ["O", 0.0849, 0.8324, 0.1488], ["Ge", 0.8825, 0.1977, 0.6915], ["O", 0.9677, 0.9775, 0.3394], ["Ge", 0.8053, 0.6661, 0.4931], ["Y", 0.999, 0.4641, 0.7885], ["O", 0.1912, 0.8644, 0.4373], ["O", 0.273, 0.1216, 0.0408], ["O", 0.5404, 0.4899, 0.3965], ["Y", 0.8008, 0.9263, 0.5876], ["O", 0.605, 0.7202, 0.8398], ["O", 0.1587, 0.9265, 0.9427], ["O", 0.1771, 0.2841, 0.4565], ["O", 0.046, 0.3843, 0.2832], ["Y", 0.7964, 0.7284, 0.8375], ["O", 0.2377, 0.6018, 0.0486], ["Ge", 0.2047, 0.2258, 0.9495], ["Y", 0.8797, 0.4525, 0.3207], ["Ge", 0.6007, 0.6128, 0.3192], ["Ge", 0.6406, 0.1623, 0.1799], ["O", 0.0071, 0.1733, 0.1673], ["O", 0.2166, 0.3726, 0.9899], ["Y", 0.1949, 0.2239, 0.6392], ["O", 0.3601, 0.5321, 0.8442], ["O", 0.926, 0.7592, 0.5002], ["Ge", 0.4894, 0.4849, 0.5439], ["Y", 0.0324, 0.2101, 0.3419], ["O", 0.373, 0.9631, 0.327], ["O", 0.1521, 0.3996, 0.7023], ["O", 0.6012, 0.5483, 0.1848], ["O", 0.0941, 0.6353, 0.7888], ["O", 0.6347, 0.9465, 0.7046], ["O", 0.876, 0.2835, 0.4103], ["Y", 0.4871, 0.3844, 0.2172], ["O", 0.6819, 0.3296, 0.5806], ["Y", 0.3247, 0.6873, 0.4281], ["O", 0.3929, 0.2497, 0.3366], ["Y", 0.6693, 0.0574, 0.8925], ["Y", 0.5814, 0.5757, 0.9972], ["O", 0.8139, 0.1167, 0.585], ["O", 0.7149, 0.1537, 0.0459], ["O", 0.2167, 0.7074, 0.5897], ["O", 0.7415, 0.6448, 0.357], ["Y", 0.3855, 0.1105, 0.2023], ["Y", 0.2883, 0.8978, 0.6137], ["O", 0.9127, 0.386, 0.9306], ["O", 0.9012, 0.8676, 0.7326], ["O", 0.4786, 0.7282, 0.0291], ["O", 0.3358, 0.4601, 0.488], ["Y", 0.1106, 0.7326, 0.989], ["O", 0.5694, 0.0791, 0.5122], ["O", 0.7788, 0.1102, 0.2577], ["O", 0.1375, 0.9151, 0.7174], ["O", 0.7701, 0.5914, 0.9798], ["O", 0.5636, 0.0393, 0.2338], ["O", 0.0267, 0.1538, 0.6866], ["O", 0.9303, 0.7818, 0.9584], ["O", 0.6657, 0.4125, 0.7863], ["O", 0.8319, 0.517, 0.5172], ["Ge", 0.8524, 0.8861, 0.0389], ["O", 0.6213, 0.546, 0.6101], ["O", 0.5788, 0.1725, 0.7495], ["Ge", 0.3169, 0.4933, 0.9796], ["Y", 0.0475, 0.7779, 0.3227], ["Y", 0.2607, 0.5535, 0.6952], ["O", 0.4521, 0.8456, 0.5359], ["O", 0.8782, 0.3515, 0.6826], ["O", 0.4439, 0.4535, 0.0435], ["O", 0.2492, 0.0686, 0.5253], ["O", 0.8383, 0.1327, 0.8221], ["O", 0.0108, 0.5684, 0.042], ["Ge", 0.8785, 0.5003, 0.0322], ["Y", 0.5449, 0.7381, 0.6583], ["Y", 0.8964, 0.2239, 0.0396], ["Y", 0.5435, 0.9206, 0.3832], ["O", 0.3977, 0.0344, 0.7], ["O", 0.4988, 0.9649, 0.936], ["O", 0.738, 0.9302, 0.4054], ["O", 0.2616, 0.1788, 0.817], ["O", 0.46, 0.3617, 0.6371], ["O", 0.7174, 0.7511, 0.5848], ["O", 0.9732, 0.6115, 0.2873], ["O", 0.2949, 0.4319, 0.2582], ["O", 0.3931, 0.8129, 0.7977], ["Ge", 0.289, 0.3525, 0.3853], ["Ge", 0.5872, 0.3174, 0.7006], ["Ge", 0.5363, 0.0498, 0.6527], ["Y", 0.1304, 0.5259, 0.2027], ["O", 0.8356, 0.4062, 0.1406], ["O", 0.5083, 0.2216, 0.1173], ["O", 0.1974, 0.6613, 0.3145], ["O", 0.7332, 0.89, 0.9508], ["O", 0.8155, 0.8633, 0.1818], ["O", 0.8435, 0.5729, 0.7311], ["Ge", 0.7575, 0.4638, 0.6521], ["Ge", 0.4947, 0.8102, 0.9095], ["O", 0.9299, 0.0134, 0.0147], ["O", 0.0658, 0.174, 0.9427], ["Ge", 0.242, 0.0007, 0.3911], ["Y", 0.015, 0.0089, 0.8303], ["Y", 0.0488, 0.7591, 0.6572], ["Y", 0.3193, 0.9995, 0.875], ["O", 0.5073, 0.7265, 0.3432], ["O", 0.4206, 0.6142, 0.5958], ["O", 0.6443, 0.284, 0.2795], ["O", 0.19, 0.0814, 0.2785]]}, "run_times": ["r²SCAN and HSE06 on the channel's crystal in our DFT code (4 atoms): 11 s on 16 vCPUs (Intel Xeon).", "melt, quench and vibrations of the glass with PET-MAD, 6 runs (108 atoms): 858 to 2,234 s each on 4 vCPUs (AMD EPYC, Intel Xeon).", "r²SCAN relaxation of the glass in our DFT code, 6 runs (108 atoms): 226 to 385 s each on 16 vCPUs (AMD EPYC, Intel Xeon).", "levels of the glass in our DFT code, once with HSE06 and twice with dielectric-dependent PBE0, 6 runs (108 atoms): 315 to 548 s each on 16 vCPUs (AMD EPYC).", "melt and quench of the insulator on the channel with PET-MAD, 10 runs (285 atoms): 666 to 1,454 s each on 16 vCPUs (AMD EPYC, Intel Xeon).", "r²SCAN relaxation of the stack in our DFT code, 10 runs (375 atoms): 498 to 761 s each on 16 vCPUs (AMD EPYC, Intel Xeon)."]}